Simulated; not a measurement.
{"formula": "AgZn2AlTe4", "space_group": "I-42m", "property": "surface energy and band edges", "of": {"face": "(1 1 0)", "terminations": ["AgAlTe2, with Te at 2.11 Å beneath it as cut", "Te, with 2 Zn at 0.08 Å beneath it as cut"]}, "method": {"name": "r²SCAN+rVV10 on a slab, with HSE06 for the band edges that are marked so", "program": "dft", "known_error": "In our tests on ten faces, ionisation energies were on average 0.4 eV off in HSE06 and 0.8 in r²SCAN, and up to 1.1 and 1.7 too low (MgO), and seven faces' affinities 0.3 and 0.4 eV off on average, and up to 0.9 and 1.2; the surface energy is untested."}, "notes": ["The cut breaks 3.8 Zn–Te (2.65 Å), 1.9 Ag–Te (2.76 Å) and 1.9 Al–Te (2.62 Å) bonds per nm², for the two new faces together.", "The slab's two sides differ, so its energy and stress are their means, and any pair of numbers is in the order of the terminations.", "The slab is bare and stoichiometric. A learned potential (PET-OMat) chose its cut and starting positions, from which r²SCAN+rVV10 relaxed it, with its middle held. A reconstruction may have been missed.", "The remaining notes are on the crystal's structure and ground state.", "r²SCAN+rVV10 puts Cu's and Ag's filled d levels too high, so such a compound's gap is typically 0.6 to 1.1 eV too narrow, and can close.", "With spin–orbit coupling a gap in r²SCAN+rVV10 is usually too narrow, so it needn't be nearer the real one than the gap without."], "values": {"mean_surface_energy_J_per_m2": 0.44, "ionisation_energy_eV": [5.32, 5.44], "electron_affinity_eV": [3.71, 3.83], "ionisation_energy_hse06_eV": [5.59, 5.72], "electron_affinity_hse06_eV": [3.51, 3.64], "mean_tensile_surface_stress_averaged_over_directions_N_per_m": 0.4, "outer_atoms_move_out_from_slab_middle_A": [{"Te": 0.17, "Ag": -0.58, "Al": -0.59}, {"Te": 0.45}]}, "structure": {"cell": {"a": 6.202, "c": 12.129}, "sites": [["Ag", "2a", 0, 0, 0], ["Zn", "4d", 0, 0.5, 0.25], ["Al", "2b", 0, 0, 0.5], ["Te", "8i", 0.2406, 0.2406, 0.3719]], "relaxed_in": "r²SCAN+rVV10", "starting_structure": "a calculated one, made by putting other elements into a structure from the Materials Project or the Crystallography Open Database and relaxing it with the learned potential PET-OMat", "slab": {"atoms": 40, "thickness_A": 21.9, "surface_cell": {"a": 7.48, "b": 7.48, "gamma": 108.3}}}, "ground_state": {"method": "r²SCAN+rVV10", "program": "dft", "energy_above_hull_meV_per_atom": 5, "magnetic_order": "none"}, "notes_on_the_results": {"notes": ["The values leave out spin–orbit coupling, which takes the crystal's gap from 1.62 to 1.40 eV, and can move both band edges."]}, "run_times": {"this_property": ["The learned potential PET-OMat, first guess at the structure, which DFT may not use (8 atoms): 7 s on 4 vCPUs (AMD EPYC).", "The learned potential PET-OMat, screening and relaxations of candidate slabs, 3 runs (at most 128 atoms): from 53 s (1 face) to 3.4 min (13 faces) on 16 vCPUs, summing to 5.4 min.", "r²SCAN+rVV10 single point, 6 runs (cell with vacuum): from 15 s (48 atoms, 2 k-points) to 70 s (64 atoms, 8 k-points) on 16 vCPUs (AMD EPYC), summing to 3.6 min.", "r²SCAN+rVV10 single point, 7 runs: from 8 s (8 atoms, 4×4×4 k-mesh) to 37 s (24 atoms, 16 k-points, cell with vacuum) on 4 vCPUs (AMD EPYC), summing to 2.8 min.", "r²SCAN+rVV10 relaxation in a fixed cell, 6 runs (cell with vacuum): from 17 s (32 atoms, 9 k-points, 2 steps) to 1.9 min (64 atoms, 6 k-points, 6 steps) on 16 vCPUs (AMD EPYC), summing to 4.9 min.", "r²SCAN+rVV10 single point with band energies, 3 runs (cell with vacuum): from 42 s (32 atoms, 16 k-points, bands at 16 k-points) to 2.6 min (64 atoms, 8 k-points, bands at 14 k-points) on 16 vCPUs (AMD EPYC), summing to 4.2 min.", "r²SCAN+rVV10 single point with band energies, 2 runs (8 atoms, bands at 1 k-point): 8 s (32 k-points) and 9 s (75 k-points) on 4 vCPUs (AMD EPYC).", "HSE06 single point with band energies (8 atoms, 75 k-points, bands at 2 k-points): 30 s on 16 vCPUs (AMD EPYC).", "HSE06 single point, 2 runs (24 atoms, 4 k-points, cell with vacuum): 4.3 to 6.1 min each on 16 vCPUs (AMD EPYC).", "HSE06 single point (48 atoms, 2 k-points, cell with vacuum): 24 min on 32 vCPUs (Intel Xeon).", "Together these used 21 vCPU-hours.", "These runs were for 3 cuts of its faces together."]}}